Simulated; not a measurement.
{"formula": "V2CoNiIr2Al2", "space_group": "P-4m2", "property": "optical response and colour of a metal", "method": {"name": "r²SCAN", "program": "dft", "known_error": "In our tests on 21 metals, its reflectance near 633 nm missed the measured one by 4 percentage points in the median, but by 19 to 28 in copper, TiN and AuAl₂, and in an earlier test by 38 in VN."}, "notes": ["The spectrum is that of independent particles, without local fields or spin–orbit coupling. The free electrons' damping isn't calculated, but taken as 0.1 eV. The transitions between bands are smeared by 0.1 eV, and their lifetimes, which would smooth peaks and dips, are left out.", "A reflectance is a flat surface's at normal incidence, and the colour is that of its mirror reflection in daylight. They and ε are means over polarisations. The film is free-standing and has that mean ε, and the sunlight is AM1.5G. The sphere is far smaller than the wavelength, and a value for a range is a mean over photon energy.", "These are the figures of the magnetic order that is given, and can change much with that order. The plasma energy and colour can be far off if the moments are false.", "The lowest plasmon is taken as the first energy at which ε₁ rises through zero with an ε₂ under 2, or under 5 if that zero is sharp. The strongest peak of energy loss can lie far higher. Over 8 eV ε₁ often grazes zero, so the plasmon can be many eV wide, and another zero could have counted. Its energy hasn't been tested against measurement.", "The remaining notes are on the crystal's structure and ground state.", "r²SCAN puts the magnetic metals Cr, Fe and Co too low in energy beside many of their compounds, so one that has been made can seem unstable, most of all where that element is among its competing phases.", "r²SCAN can give a metal moments that are too large, or that the real one lacks, and can choose the wrong order."], "structure": {"cell": {"a": 4.142, "c": 6.044}, "sites": [["V", "2g", 0, 0.5, 0.2455], ["Co", "1a", 0, 0, 0], ["Ni", "1c", 0.5, 0.5, 0.5], ["Ir", "1b", 0.5, 0.5, 0], ["Ir", "1d", 0, 0, 0.5], ["Al", "2g", 0, 0.5, 0.7499]], "relaxed_in": "r²SCAN", "starting_structure": "a calculated one from the Open Quantum Materials Database"}, "values": {"unscreened_plasma_energy_of_free_electrons_eV": 2.85, "least_unscreened_plasma_energy_over_polarisations_eV": 2.57, "polarisation_of_plasmon_and_onset": "along c", "lowest_plasmon_eV": 20.02, "interband_onset_eV": null, "reflectance_percent": {"450 nm": 55, "550 nm": 47, "633 nm": 46, "650 nm": 46}, "permittivity_at_633_nm": {"ε1": 15, "ε2": 17}, "interband_ε2": {"0.5 eV": 27, "0.75 eV": 30, "1 eV": 34, "1.25 eV": 26, "1.5 eV": 15, "2 eV": 17, "3 eV": 28, "5 eV": 8.8}, "colour_CIELAB": {"L*": 75, "a*": 1, "b*": -7, "C*": 7}, "sunlight_absorbed_by_an_opaque_piece_percent": 49, "daylight_through_a_10_nm_film_percent": 22, "width_of_hyperbolic_range_eV": 0.0, "absorption_of_a_small_sphere_in_water_um2_per_um3": {"400 to 700 nm": 7.3, "700 to 1350 nm": 4.9}, "mean_interband_ε2_from_800_to_2500_nm": 27}, "ground_state": {"method": "r²SCAN", "program": "dft", "energy_above_hull_meV_per_atom": 19, "magnetic_order": "ferromagnetic"}, "notes_on_the_results": {"notes": ["The free electrons' plasma energy is 2.85 eV (2.6 across c and 3.3 along c). The plasmon is given for light polarised along c, where the crystal conducts best. That polarisation's ε₁ first rises through zero at 0.54 eV, but with an ε₂ of 38 that is too damped to count as a plasmon. The lowest zero that is sharp, or has little loss, is the plasmon at 20.02 eV.", "Up to 8 eV, the mean ε₂ of the transitions between bands has local peaks of 36 at 0.9 eV and 28 at 2.8 eV. For light polarised along c, the ε₂ of the transitions between bands is already over 1 at 0.3 eV, the lowest energy that is looked at, so no onset is given. A clear window, in which it stays under 1 just above the plasmon, is looked for only where the plasmon lies under 5 eV.", "At 633 nm, depending on the polarisation, it reflects 48% across c and 44% along c, a contrast of 4 points.", "Between 0.5 and 5 eV, a small sphere of it in water absorbs with its most prominent peak at 1.46 eV, where its cross-section for each volume is 7.1 μm² per μm³ and ε is 2.0 + 15i for the polarisation that absorbs most. By 5 eV that cross-section has risen further, to 51. The sphere's plasmon needs ε₁ near −3.5 and a small ε₂.", "From 0.38 eV to 0.54 eV, ε₁ is negative for one polarisation and positive for another, and that is the widest of several such stretches. But to count as hyperbolic it has to be larger in size than ε₂ in both, and no such range is 0.05 eV wide. Within that stretch it comes nearest at 0.42 eV, where ε is 9.1 + 30i across c and −14 + 42i along c."]}, "run_times": {"this_property": ["r²SCAN single point with independent-particle optics (8 atoms, 864 k-points, 118 bands, k·p interpolation between the k-points, spin-polarised): 3.5 min on 4 vCPUs (AMD EPYC)."]}}